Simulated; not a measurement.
{"formula": "FrTiVF6", "space_group": "Imma", "property": "magnetic ordering temperature, exchange couplings and magnons", "method": {"name": "r²SCAN+U (U = 1.4 eV on Ti and 1 eV on V) fit to collinear orders' energies, with a classical Monte Carlo", "program": "The DFT code and UppASD 6.0.2", "known_error": "On oxides and fluorides with a U it was mostly too low, and came within a quarter of the measured ordering temperature for 7 of 9 in our first test but only 1 of 11 in a second, where it gave 0.1 to 2 times the measured one, and it was far too high for a ferromagnetic iodide."}, "notes": ["The couplings are from the energies of collinear orders, with the relaxed crystal held. 14 runs were made, in cells of up to 36 atoms. The k-meshes have 32 to 64 points.", "The Curie–Weiss temperature is much rougher than an ordering temperature, and can have the wrong sign where couplings compete.", "A coupling's neighbours are the number of such pairs that an atom of its first site has, on average.", "With a U the couplings and magnons may still be too strong. Classical spins order too low, which can hide that in the temperature.", "The values leave out spin–orbit coupling.", "The remaining notes are on the crystal's structure and ground state.", "Nearly all the compounds of Fr from which the hull is built are copies of like elements' compounds, so a missing competing phase is likelier than usual.", "In our tests on five chlorides and bromides, the gap in r²SCAN with a U was up to 1.5 eV too narrow. We have tested no fluoride, whose gap may be several eV too narrow.", "r²SCAN+U can choose the wrong magnetic order, or give one to a crystal that really has none."], "values": {"curie_temperature_K": 37, "mean_field_temperature_K": 56, "curie_weiss_temperature_K": 38, "model_keeps_the_order": true, "magnon_bandwidth_meV": 33, "spin_wave_stiffness_meV_Å2": 35, "exchange_stiffness_pJ_per_m": 0.37, "mean_spins_with_what_they_induce_μB": {"Ti": 1.0, "V": 3.0}, "chief_couplings": [{"pair": "Ti–V", "distance_Å": 3.75, "neighbours": 4, "J_meV": 3.06}, {"pair": "Ti–V", "distance_Å": 6.51, "neighbours": 4, "J_meV": 0.03}, {"pair": "Ti–Ti", "distance_Å": 3.76, "neighbours": 2, "J_meV": 0.98}, {"pair": "Ti–Ti", "distance_Å": 6.5, "neighbours": 4, "J_meV": -0.03}, {"pair": "V–V", "distance_Å": 3.79, "neighbours": 2, "J_meV": 1.18}, {"pair": "V–V", "distance_Å": 6.48, "neighbours": 4, "J_meV": 0.05}]}, "structure": {"cell": {"a": 7.581, "b": 7.526, "c": 10.549}, "sites": [["Fr", "4e", 0, 0.25, 0.6203], ["Ti", "4a", 0, 0, 0], ["V", "4c", 0.25, 0.25, 0.25], ["F", "4e", 0, 0.25, 0.3252], ["F", "4e", 0, 0.25, 0.9311], ["F", "16j", 0.1892, 0.0495, 0.1216]], "relaxed_in": "r²SCAN+U (U = 1.4 eV on Ti and 1 eV on V)", "starting_structure": "a guess, made by putting other elements into another crystal's structure, with its cell estimated from like compounds, by learned potentials and a fit to DFT's volumes"}, "ground_state": {"method": "r²SCAN+U", "program": "dft", "energy_above_hull_meV_per_atom": 0, "magnetic_order": "ferromagnetic"}, "notes_on_the_results": {"notes": ["They are fitted to E = −Σ J e·e over pairs of unit vectors, so a positive J favours parallel spins. There are 7 couplings, out to 6.5 Å, which take in those of longer bonds. Of the couplings, 1 is too small to tell from none, and taken as none. The fit misses the energies by 0.02 meV per spin, where those energies span 12 meV per spin.", "All of one atom's couplings add up to: Ti +14.2, V +14.9 meV.", "In the model this order is stable against every small turn, so no spiral, canting or other order lies lower.", "The magnons are from linear spin-wave theory without anisotropy. Their stiffness is the geometric mean of three principal values that run from 30 to 44 meV Å².", "With the same couplings, quantum spins that all had one S would have mean-field and Curie–Weiss temperatures (S + 1)/S times as large as these classical ones. But the model's moments differ in size, and if the real spins do too, no such factor holds."]}, "run_times": {"this_property": ["r²SCAN+U single point, 12 runs (spin-polarised): from 24 s (18 atoms, 4×4×4 k-mesh) to 2.2 min (36 atoms, 32 k-points) on 16 vCPUs, summing to 12 min.", "r²SCAN+U single point, 2 runs (18 atoms, 4×4×4 k-mesh, spin-polarised): 90 to 94 s each on 4 vCPUs (Intel Xeon).", "UppASD, classical Heisenberg Monte Carlo temperature scan with the model's ground state and spin waves (4 spins and 28 couplings per cell, supercells of some thousands of spins): 19 s on 16 vCPUs (AMD EPYC).", "Together these used 3.5 vCPU-hours."]}}